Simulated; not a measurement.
{"formula": "Y(OH)3", "space_group": "P6_3/m", "property": "point defect", "of": {"defect": "Dy on Y's site"}, "method": {"name": "r²SCAN supercell at one k-point, searched from several starting structures in PBEsol, corrected for its size, and set against HSE06's band edges, with the 4f electrons of Dy held in the core, as many as Dy³⁺ has", "program": "VASP 6.6.1, with our DFT code for the band edges and the permittivity, and pydefect 0.10.1 for the correction", "known_error": "This sort of defect wasn't checked systematically, but donors' levels deeper than 0.1 eV were 0.4 eV from measured ones on average, and anion vacancies' 0.6 eV; any level at which the 4f shell of Dy gains or loses an electron is missing, and so is any charge that needs one; formation energies were 0.5 eV off for Schottky and Frenkel pairs, nearly all in halides, and a like calculation of neutral oxygen vacancies was 0.8 eV off."}, "notes": ["Charges from +2 to −2 were calculated, in a supercell of 84 atoms whose images lie 9.5 Å apart. There, at one mean-value k-point, away from Γ, VASP relaxed 18 defect structures with PBEsol, and then, with r²SCAN, the best at each charge that the defect held. A relaxation stops, often at its first step in the second functional, once it is predicted to gain under 4 meV more in the first or 8 meV in the second, and that gain is counted. One that runs out of steps may have up to 50 meV left. The size correction (after Kumagai and Oba) uses a static permittivity of 7 to 43 by axis.", "An electron that might trap itself beside it wasn't sought. This Dy has no valence electron left to give once the defect's charge is 0, so at +2 the further holes are on the host's atoms. Only the nearest neighbours are listed, so longer bonds may be left out.", "The remaining notes are on the crystal's structure and ground state.", "The gap in r²SCAN is typically 20 to 30% too narrow, by our tests."], "caution": "Some of these results are doubtful; see the notes after them.", "values": {"stable_charges": null, "transition_levels": null, "formation_energy_with_fermi_level_at_valence_band_top_eV": null, "formation_energy_with_fermi_level_in_mid_gap_eV": null}, "structure": {"cell": {"a": 6.28, "c": 3.532}, "sites": [["Y", "2c", "1/3", "2/3", 0.25], ["O", "6h", 0.396, 0.0846, 0.25], ["H", "6h", 0.2767, 0.1381, 0.25]], "relaxed_in": "r²SCAN", "starting_structure": "a measured one from the Crystallography Open Database"}, "ground_state": {"method": "r²SCAN", "program": "our DFT code", "energy_above_hull_meV_per_atom": 0, "magnetic_order": "none"}, "notes_on_the_results": {"notes": ["The band edges are HSE06's, by our DFT code, 5.6 eV apart. Aligned by the mean electrostatic potential, HSE06's valence-band top lies 0.82 eV below r²SCAN's, and its conduction-band bottom 0.39 eV above r²SCAN's, whose gap is 4.35 eV with the supercell's settings. Unless it is said below, a deep level stays put while those edges move, so its depth changes by that edge's shift.", "The defect's levels aren't settled, since at a charge of +1 a run didn't finish or didn't settle.", "The study goes on without counting those runs of the defect, so none of the numbers below is settled. The perfect crystal itself may gain by the distortion that one of the defect's states sets off. As the Fermi level rises through the gap, the defect's charge goes from +2 to +1, then 0, then −1, then −2. (+2/+1) isn't settled: it comes out 0.25 eV above the valence-band top and 5.30 eV below the conduction-band bottom, but would move towards the trapped hole's level by as much as that one is too deep. The crossing (+2/0) doesn't depend on that, and lies 0.49 eV above the valence-band top. (+1/0) lies 0.73 eV above the valence-band top and 4.83 eV below the conduction-band bottom: its hole traps itself on a pair of O that were 2.86 Å apart. That comes from the closed shell's own orbital, counted from the band edge, which avoids the self-interaction that spreads such a carrier. This level moves with that edge, so HSE06's shift is no part of its depth. This study doesn't try the perfect crystal, which may trap a hole as deeply by itself. (0/−1) lies 5.09 eV above the valence-band top and 0.46 eV below the conduction-band bottom. (−1/−2) lies 5.37 eV above the valence-band top and 0.19 eV below the conduction-band bottom.", "At a charge of 0, it has 9 O at 2.39 to 2.46 Å and 6 H at 2.70 to 2.82 Å, where Y had 9 O at 2.41 to 2.45 Å and 6 H at 2.76 Å. At a charge of −1, with one unpaired electron and 61% of the atoms' spin on six O, it has 9 O at 2.38 to 2.45 Å and 5 H at 2.68 to 2.91 Å, where Y had 9 O at 2.41 to 2.45 Å and 6 H at 2.76 Å (of which 1 H is now 2.97 Å away). At a charge of +2, it has 9 O at 2.30 to 2.57 Å and 5 H at 2.52 to 2.78 Å, where Y had 9 O at 2.41 to 2.45 Å and 6 H at 2.76 Å (of which 1 H is now 3.73 Å away), and one H atom has moved 1.4 Å away from the defect's site, and two O have formed a bond of 1.51 Å. At a charge of −2, it has 9 O at 2.35 to 2.47 Å and 6 H at 2.70 to 2.91 Å, where Y had 9 O at 2.41 to 2.45 Å and 6 H at 2.76 Å. At a charge of +1 the defect has the trapped hole. It is shared by two O, which close from 2.86 to 2.26 Å and hold 54% and 31% of its orbital.", "Formation energy, not settled: 0.14 eV with the Fermi level in mid-gap (−0.84 eV at the valence-band top and −0.51 eV at the conduction-band bottom), under the conditions of growth that favour the defect most, with chemical potentials, counted from the elements at 0 K, of −7.20 eV for Dy and −7.05 eV for Y, in equilibrium with solid Dy(OH)₃ from the Materials Project. Where the energy is below zero, the defect would form until it had moved the Fermi level.", "At a charge of +1 the defect can capture an electron from the conduction-band bottom, which frees 4.83 eV. Its luminescence isn't settled, since its levels aren't, so these numbers are only for information. The atoms then move, by 3.5 amu^½ Å in mass-weighted distance, and give 2.12 eV to phonons, so the emission peaks at 2.71 eV. Of that relaxation, 0.52 eV is the correction for the cell's size, mostly for the ions' polarisation beyond it. The motion and its forces are only those within the cell. By the forces that set off that motion, the phonons' mean energy is 76 meV, and so the Huang–Rhys factor is 28. That makes the band 0.94 eV wide at half its height in the cold, and 1.00 eV at 300 K. The two states' parabolas cross 0.87 eV up, which is the classical barrier to capture without light. Any error in HSE06's gap passes into these energies.", "At a charge of +1 at least one starting structure didn't settle, or rearranged the whole cell, and is left out. The 4f electrons of Dy are held in the core, so any band edge, level or trapping that they would bring is left out. That near the conduction-band bottom, and at so high a charge, (−1/−2) may not lie in the gap at all, given the error of the correction for the cell's size.", "The remaining notes are on the crystal's structure and ground state.", "Learned potentials relaxed some other structures of this formula and put them higher, and DFT didn't calculate them, so one may still be lower."]}, "run_times": {"this_property": ["Our DFT code, r²SCAN single point (14 atoms, 112 k-points): 4 s on 4 vCPUs (Intel Xeon).", "Our DFT code, HSE06 single point (14 atoms, 54 k-points): 5 s on 16 vCPUs (Intel Xeon).", "Our DFT code, r²SCAN single point with band energies (14 atoms, 200 k-points, bands at 4 k-points): 6 s on 4 vCPUs (Intel Xeon).", "Our DFT code, r²SCAN DFPT Γ-point phonons, permittivity and Born charges with their ground state (14 atoms, 112 k-points, further k-points of its own for the field's response): 14 s on 16 vCPUs (AMD EPYC).", "pydefect, finite-size charge corrections, 25 runs: 2 to 4 s each on 4 vCPUs (AMD EPYC), summing to 74 s.", "Its runs, timed or not, include those on the perfect crystal, and any on an element, but not those behind its hull of competing phases."]}}